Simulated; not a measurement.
{"formula": "SrCuInTe3", "space_group": "P2_1/m", "property": "phonon spectrum", "method": {"name": "harmonic phonons by finite displacements in r²SCAN+rVV10", "program": "The DFT code for the forces and phonopy 4.13 for the interpolation, with our own scripts for the force constants and sums", "known_error": "In our tests of r²SCAN on insulators without moments, the highest optical frequency at Γ, without any longitudinal shift, was typically 1.3% from the measured one (91 crystals) and the entropy at 298 K 1.2% (62), with nine in ten within about 6 and 4%, but one soft polar mode was 30% too low."}, "notes": ["The force constants are from frozen waves at 8 distinct wavevectors, on a superlattice that is at least 8 Å across. The softest waves were calculated again with more k-points.", "The band gap in r²SCAN+rVV10 is too small for Born charges, so the LO–TO splitting is left out near Γ, and the top of each band of modes may be too low. So may the highest frequency, and any gap between the bands may be too wide or not be real.", "On a superlattice under 10 Å across the displacements may be off by 5% or more, since it has few of the long waves on which they rest.", "The sums over the modes are given whether or not the crystal survives to each temperature, and leave out anharmonicity and thermal expansion.", "An instability between the calculated wavevectors could be missed, as could a weak one to a uniform strain.", "The Debye temperature is that of a Debye spectrum with the same mean frequency, and can lie far from the usual one, which rests on the sound waves.", "The dispersion's lines are in the reciprocal axes of the conventional cell, and run from Γ up to the wave that doubles the primitive cell. A point with * is interpolated, which is least sure for the lowest branches, and can make a real mode imaginary. On a superlattice under 10 Å across, a low mode with * can be off by half or more, as one was in our test of HfVGe. Without the LO–TO splitting, its longitudinal modes may be too low at ζ = 0, and any interpolated point is less sure.", "Wavevectors q are in the reciprocal axes of the conventional cell.", "The values leave out spin–orbit coupling.", "The remaining notes are on the crystal's structure and ground state.", "r²SCAN+rVV10 puts Cu's and Ag's filled d levels too high, so such a compound's gap is typically 0.6 to 1.1 eV too narrow, and can close."], "caution": "Some of these results are doubtful; see the notes after them.", "structure": {"cell": {"a": 9.073, "b": 4.325, "c": 9.345, "beta": 103.49}, "sites": [["Sr", "2e", 0.1765, 0.25, 0.246], ["Cu", "2e", 0.061, 0.25, 0.5655], ["In", "2e", 0.6655, 0.25, 0.1501], ["Te", "2e", 0.1081, 0.25, 0.8617], ["Te", "2e", 0.566, 0.25, 0.8345], ["Te", "2e", 0.7698, 0.25, 0.4692]], "relaxed_in": "r²SCAN+rVV10", "starting_structure": "a calculated one from the Open Quantum Materials Database"}, "values": {"has_imaginary_modes": false, "highest_frequency_cm-1": 179, "optical_frequencies_at_gamma_cm-1": [32, 35, 40, 50, 55, 64, 72, 76, 78, 81, 85, 88, 91, 91, 93, 102, 104, 109, 109, 110, 112, 118, 119, 120, 126, 129, 133, 137, 150, 157, 160, 171, 176], "frequencies_at_zone_boundary_cm-1": {"q = (1/2, 0, 1/2)": [17, 35, 40, 46, 46, 46, 55, 57, 64, 68, 72, 73, 78, 82, 83, 88, 90, 97, 97, 104, 105, 107, 110, 110, 112, 123, 126, 128, 132, 140, 141, 150, 161, 169, 174, 177], "q = (1/2, 0, 0)": [20, 30, 34, 39, 42, 50, 54, 57, 60, 67, 76, 77, 80, 82, 83, 83, 94, 98, 100, 104, 108, 110, 110, 112, 114, 120, 121, 132, 132, 141, 148, 150, 160, 163, 169, 177], "q = (0, 0, 1/2)": [26, 26, 29, 33, 39, 50, 52, 54, 63, 75, 77, 77, 79, 80, 84, 85, 88, 94, 101, 104, 105, 112, 114, 115, 117, 121, 121, 126, 131, 132, 135, 150, 166, 169, 169, 176], "q = (0, 1/2, 0)": [38, 38, 53, 53, 61, 61, 66, 66, 74, 74, 79, 79, 84, 84, 91, 91, 99, 99, 105, 105, 112, 112, 118, 118, 125, 125, 130, 130, 130, 130, 139, 139, 160, 160, 177, 177], "q = (0, 1/2, 1/2)": [39, 39, 53, 53, 60, 60, 67, 67, 74, 74, 80, 80, 83, 83, 86, 86, 96, 96, 104, 104, 113, 113, 120, 120, 122, 122, 127, 127, 130, 130, 143, 143, 163, 163, 177, 177], "q = (1/2, 1/2, 0)": [44, 44, 56, 56, 62, 62, 65, 65, 69, 69, 82, 82, 83, 83, 90, 90, 101, 101, 110, 110, 111, 111, 121, 121, 124, 124, 125, 125, 129, 129, 135, 135, 159, 159, 177, 177], "q = (1/2, 1/2, 1/2)": [45, 45, 55, 55, 59, 59, 65, 65, 75, 75, 80, 80, 85, 85, 93, 93, 99, 99, 106, 106, 110, 110, 120, 120, 124, 124, 126, 126, 129, 129, 134, 134, 163, 163, 177, 177]}, "dispersion_cm-1": {"(ζ, 0, 0)": {"ζ = 0": [0, 0, 0, 32, 35, 40, 50, 55, 63, 72, 76, 78, 81, 85, 88, 91, 91, 93, 102, 104, 109, 109, 110, 112, 118, 119, 120, 126, 129, 133, 137, 150, 157, 161, 171, 176], "ζ = 1/4*": [15, 20, 25, 32, 43, 46, 49, 57, 60, 71, 74, 77, 80, 83, 87, 90, 93, 99, 99, 100, 108, 109, 112, 115, 117, 117, 123, 126, 130, 132, 146, 150, 158, 161, 171, 177], "ζ = 1/2": [20, 30, 34, 39, 42, 50, 54, 57, 60, 67, 76, 77, 80, 82, 83, 83, 94, 98, 100, 104, 108, 110, 110, 112, 114, 120, 121, 132, 132, 141, 148, 150, 160, 163, 169, 177]}, "(0, ζ, 0)": {"ζ = 0": [0, 0, 0, 32, 35, 40, 50, 55, 63, 72, 76, 78, 81, 85, 88, 91, 91, 93, 102, 104, 109, 109, 110, 112, 118, 119, 120, 126, 129, 133, 137, 150, 157, 161, 171, 176], "ζ = 1/4*": [33, 35, 41, 46, 59, 61, 61, 65, 69, 70, 77, 78, 83, 85, 91, 91, 94, 101, 103, 104, 110, 111, 114, 117, 119, 122, 122, 126, 126, 130, 133, 142, 159, 159, 172, 178], "ζ = 1/2": [38, 38, 53, 53, 61, 61, 66, 66, 74, 74, 79, 79, 84, 84, 91, 91, 99, 99, 105, 105, 112, 112, 118, 118, 125, 125, 130, 130, 130, 130, 139, 139, 160, 160, 177, 177]}, "(0, 0, ζ)": {"ζ = 0": [0, 0, 0, 32, 35, 40, 50, 55, 63, 72, 76, 78, 81, 85, 88, 91, 91, 93, 102, 104, 109, 109, 110, 112, 118, 119, 120, 126, 129, 133, 137, 150, 157, 161, 171, 176], "ζ = 1/4*": [16, 17, 30, 31, 37, 38, 51, 56, 63, 72, 76, 79, 80, 84, 85, 87, 94, 94, 99, 105, 105, 109, 111, 116, 118, 120, 121, 126, 129, 133, 135, 150, 162, 165, 170, 176], "ζ = 1/2": [26, 26, 29, 33, 39, 50, 52, 54, 63, 75, 77, 77, 79, 80, 84, 85, 88, 94, 101, 104, 105, 112, 114, 115, 117, 121, 121, 126, 131, 132, 135, 150, 166, 169, 169, 176]}}, "density_of_states": {"bin_width_cm-1": 10, "percent_of_modes": [0, 0, 1, 3, 6, 6, 7, 9, 8, 8, 10, 9, 12, 6, 2, 2, 5, 5]}, "mean_frequency_cm-1": 100, "mean_frequency_by_element_cm-1": {"Sr": 97, "Cu": 116, "In": 96, "Te": 96}, "debye_temperature_of_the_mean_frequency_K": 191, "widest_gap_cm-1": 7, "branch_groups": [{"branches": 32, "range_cm-1": [0, 150], "kinetic_energy_percent": {"Te": 52, "Sr": 19, "In": 15, "Cu": 14}}, {"branches": 4, "range_cm-1": [157, 179], "kinetic_energy_percent": {"Cu": 35, "Te": 35, "In": 29}}], "zero_point_energy_meV_per_atom": 18.6, "vibrational_free_energy_meV_per_atom": {"50 K": 17, "100 K": 10, "200 K": -20, "298 K": -62, "600 K": -235, "1000 K": -524}, "vibrational_entropy_J_per_K_mol_atoms": {"50 K": 8.3, "100 K": 20.4, "200 K": 36.0, "298 K": 45.7, "600 K": 62.9, "1000 K": 75.6}, "isochoric_heat_capacity_J_per_K_mol_atoms": {"50 K": 13.5, "100 K": 20.8, "200 K": 23.8, "298 K": 24.4, "600 K": 24.8, "1000 K": 24.9}, "isochoric_specific_heat_at_298_K_J_per_g_K": 0.226, "mean_on_site_force_constant_N_per_m": {"Sr": 53, "Cu": 57, "In": 76, "Te": 80}, "rms_displacement_along_one_axis_at_298_K_Å": {"Sr": 0.119, "Cu": 0.135, "In": 0.124, "Te": 0.112}, "rms_displacement_along_one_axis_at_0_K_Å": {"Sr": 0.047, "Cu": 0.053, "In": 0.044, "Te": 0.041}, "rms_displacement_by_axis_at_298_K_Å": {"Sr": {"a": 0.125, "b": 0.107, "c": 0.121}, "Cu": {"a": 0.158, "b": 0.122, "c": 0.13}, "In": {"a": 0.134, "b": 0.119, "c": 0.124}, "Te": {"a": 0.118, "b": 0.11, "c": 0.108}}}, "ground_state": {"method": "r²SCAN+rVV10", "program": "dft", "energy_above_hull_meV_per_atom": 84, "magnetic_order": "none"}, "notes_on_the_results": {"notes": ["With so small a gap the electrons are smeared by 0.15 eV, as a metal's are, which can put some of them across it.", "The zone's boundary is listed only where a wave doubles the cell. The softest mode there has 64% of its kinetic energy on Te, 23% on Cu and 12% on In."]}, "run_times": {"this_property": ["r²SCAN+rVV10 single point, 122 runs: from 19 s (12 atoms, 192 k-points) to 13 min (24 atoms, 288 k-points) on 16 vCPUs, summing to 5.1 h.", "phonopy, phonon spectrum and thermal properties from given force constants (12 atoms): 2 s on 4 vCPUs (AMD EPYC).", "phonopy, phonon density of states from given force constants (12 atoms): 2 s on 4 vCPUs (AMD EPYC).", "phonopy, phonon dispersion from given force constants (12 atoms): 2 s on 4 vCPUs (AMD EPYC).", "Together these used 81 vCPU-hours."]}}